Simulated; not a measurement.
{"formula": "C4H5AgN2", "space_group": "P2_1/c", "property": "effective masses", "method": {"name": "r²SCAN+rVV10 without spin–orbit coupling or phonons, as the bare bands' conductivity masses, averaged over each edge's carriers at 300 K", "program": "The DFT code and BoltzTraP2 26.3.1", "known_error": "We have no test on bands as narrow as its holes', whose masses depend strongly on the functional, and whose real carriers often hop as small polarons, while in our tests the electrons' masses of 12 semiconductors were 8% off HSE06's."}, "notes": ["A carrier's mass is the harmonic mean over directions.", "The distance to the next band is the least at one k-point, among the states within 0.1 eV of the edge.", "Coordinates of k are in the reciprocal axes of the conventional cell.", "The remaining notes are on the crystal's structure and ground state.", "The gap in r²SCAN+rVV10 is typically 20 to 30% too narrow, by our tests."], "caution": "Some of these results are doubtful; see the notes after them.", "structure": {"cell": {"a": 7.372, "b": 5.81, "c": 12.807, "beta": 121.6}, "sites": [["Ag", "2a", 0, 0, 0], ["Ag", "2b", 0.5, 0, 0], ["C", "4e", 0.1565, 0.0655, 0.2717], ["C", "4e", 0.2646, 0.5463, 0.8818], ["C", "4e", 0.2666, 0.7368, 0.2443], ["C", "4e", 0.308, 0.5442, 0.1841], ["N", "4e", 0.1581, 0.5724, 0.685], ["N", "4e", 0.3353, 0.746, 0.3643], ["H", "4e", 0.0805, 0.2317, 0.2492], ["H", "4e", 0.1594, 0.4796, 0.1054], ["H", "4e", 0.3848, 0.0973, 0.7482], ["H", "4e", 0.2975, 0.4918, 0.9704], ["H", "4e", 0.4125, 0.5981, 0.1517]], "relaxed_in": "r²SCAN+rVV10", "starting_structure": "a measured one from the Crystallography Open Database"}, "values": {"electron_mass_mₑ": 2.0, "electron_masses_by_direction_mₑ": {"along a": 1.6, "normal to the ab plane": 1.9, "along b": 2.8}, "electron_density_of_states_mass_mₑ": 3.9, "effective_density_of_conduction_states_at_300_K_per_cm3": 2e+20, "conduction_bottom_at": "zone-boundary point k = (0, 0.5, 0.5)", "distance_to_the_next_conduction_band_eV": 0.0, "hole_mass_mₑ": 3.1, "hole_masses_by_direction_mₑ": {"along b": 1.7, "at 19° from the normal to the ab plane": 4.0, "at 19° from a": 7.3}, "hole_density_of_states_mass_mₑ": 3.5, "effective_density_of_valence_states_at_300_K_per_cm3": 1.6e+20, "valence_top_at": "Γ", "distance_to_the_next_valence_band_eV": 0.0}, "ground_state": {"method": "r²SCAN+rVV10", "program": "dft", "energy_above_hull_meV_per_atom": 194, "magnetic_order": "none"}, "notes_on_the_results": {"notes": ["Two bands meet at the conduction bottom, to within 5 meV.", "HSE06 puts the valence top at zone-boundary point k = (0.5, 0, 0), so the holes' masses may differ from these.", "The remaining notes are on the crystal's structure and ground state.", "Its volume ends 9% smaller and its cell's a ends 7% shorter than in the measured structure from which it began. The calculation leaves out thermal and zero-point expansion."]}, "run_times": {"this_property": ["r²SCAN+rVV10 single point with band energies, 7 runs (48 atoms, 18 k-points): from 4 s (bands at 1 k-point) to 61 s (bands at 273 k-points) on 16 vCPUs (AMD EPYC), summing to 3.6 min.", "BoltzTraP2, band interpolation and Boltzmann transport (48 atoms, 8 bands, 559 irreducible k-points): 14 s on 4 vCPUs (Intel Xeon).", "Together these used 59 vCPU-minutes."]}}